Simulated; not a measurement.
{"compound": "Al(C11H24N3)3", "formula": "C33H72AlN9", "g_per_mol": 622.0, "ligands_with_charges_guessed_from_their_bond_lengths": {"C11H24N3": "CCN(CC)C(=NC(C)C)[N-]C(C)C, bound by 2 N in the start"}, "crystal": "This packing is hypothetical. The start is the measured structure of In(C11H24N3)3 (at 111 K, Gebhard et al., 2014, doi:10.1039/c3dt52746h; COD 7028602), with its In replaced by Al. A real crystal of the compound, if there is one, may pack or join in another way, which would probably make it less volatile. As it's used here, it's in C2/c and is made of molecules, with 2 C33H72AlN9 in a primitive cell.", "method": "Plane-wave PAW DFT in VASP 6.6.1, at 520 eV, without spin–orbit coupling. rev-vdW-DF2 relaxed the crystal, with its cell and in its starting symmetry unless a mode at Γ proved clearly unstable, and the free molecule. r²SCAN-D4, r²SCAN+rVV10 and, in all but the dearest crystals, PBE0-D4 are single points on those structures. The compound is taken to stay this crystal and to evaporate whole: melting, other crystal forms, the loss of a ligand and decomposition weren't calculated, so a value doesn't show that it can be sublimed. Each molecule is in a cube that keeps it over 9 Å from its images, with a dipole correction. The crystal's k-mesh is 2×2×1 for its energies, in a primitive cell of 10.3×10.3×19.1 Å, and repeats over at least 10.5 Å for its relaxation. PBE0's exact exchange is cut off at 7 Å in both phases. No larger or smaller molecule was tried in the vapour. Its vibrations weren't calculated, so it has no vapour pressure, and the crystal's stability is untested.", "known_errors": ["In a check against measurements, rev-vdW-DF2 met our marks for enthalpies and temperatures, but missed our mark for changes between like compounds. They're mostly halides, carbonyls, cyclopentadienyls and β-diketonates, with no amide or alkoxide. Some vibrations, single points and gases' shapes were redone after its first scores.", "On 69 measured crystals the enthalpy's mean error was 13% in rev-vdW-DF2, 13% in r²SCAN-D4, 19% in r²SCAN+rVV10 and 11% in PBE0-D4, with biases of +8%, +3%, +17% and +3%. Part of that is the measurements', as two of one compound differ by 13% on average, in the 39 that have several. In rev-vdW-DF2 the change between 92 like pairs was off by 14 kJ/mol (81% of its mean size), with the right sign in 40 of the 53 changes of 10 kJ/mol or more.", "On 29, the kelvins at which a measured pressure is reached were off by 8%, 12%, 8% and 12%, in that order of methods, and the pressures by a mean 1.0, 1.6, 1.0 and 1.7 powers of ten. For the 16 metal-organics, hypothetical packings included, log10 of the calculated pressure over the measured one averaged +1.2, +1.9, +0.1 and +2.4, and 9 M(acac)3's entropies of sublimation were 12 to 20% too high, which r²SCAN+rVV10's high enthalpies offset.", "Hypothetical packings were off by 24% in 25 enthalpies and 15% in 6 temperatures, in rev-vdW-DF2. The worst temperature, ZrBr4's, was off by -44%.", "A second DFT program, our DFT code, repeated 44 early crystals' static energies on the same structures. It differed by a mean 1.5% in r²SCAN+rVV10, but was always lower in rev-vdW-DF2: by 4 to 7% for compounds with carbon, and by up to 18% for halides.", "In small crystals, 680 eV (six tested) or finer grids (five) moved the static energies by 0.6% at most. Another 3 Å on the least vacuum and the mesh's least repeat (eleven) moved them by up to 0.3%, or 2% in SbI3. A larger cell for the vibrations moved six crystals' entropies by up to 1.6%, and their lowest optical modes by up to 7%, but in 39 whose first cell had forces of over 0.04 eV/Å it moved the entropy by up to 6%, and in 17 of those a low mode by 10 to 58%. ", "For a random 30 early molecules of over 35 atoms, a longer search of the gas's shapes, from another seed, gained at most 0.6 kJ/mol (0.3% of the static energy). "], "spin": {"net_unpaired_electrons": "0", "about": "No other spin of the crystal's own molecule was calculated."}, "sublimation": [{"change": "Al(C11H24N3)3, crystal → Al(C11H24N3)3, gas", "static_energy_kJ_per_mol": {"rev-vdW-DF2": 161.0, "r²SCAN-D4": 138.3, "r²SCAN+rVV10": 169.1, "PBE0-D4": 126.7, "range": "42.4 kJ/mol, 28% of their mean size"}, "enthalpy_at_298_K_kJ_per_mol_guessed_as_2RT_less": {"rev-vdW-DF2": 156.0, "r²SCAN-D4": 133.3, "r²SCAN+rVV10": 164.1, "PBE0-D4": 121.8, "range": "42.3 kJ/mol, 29% of their mean size"}}], "parts_of_the_first_static_energy_kJ_per_mol": {"parting_the_rigid_molecules_in_rev-vdW-DF2": 174.6, "their_relaxing_in_the_gas_in_rev-vdW-DF2": -13.6, "the_D4_term_of_r²SCAN-D4": 109.0, "the_D4_term_of_PBE0-D4": 165.4}, "in_rev-vdW-DF2": {"mean_bonds_Å": {"relaxed_crystal": {"Al–N": 2.036}, "gas": {"Al–N": 2.04}}, "crystal": {"density_g_per_cm3": 1.086, "short_contacts_between_molecules_Å": {"H···H": 2.17, "C···H": 2.79, "C···C": 3.68}, "space_group": "C2/c", "hall_symbol": "-C 2yc", "cell_Å_and_degrees": [16.661, 12.061, 19.148, 90.0, 98.482, 90.0], "fractional_sites": "Al 0.5000 0.6770 0.2500; N 0.5691 0.8423 0.4218; N 0.5000 0.3567 0.2500; N 0.4702 0.7883 0.3222; N 0.5910 0.7083 0.3310; N 0.9543 0.0360 0.2866; C 0.5444 0.7802 0.3603; C 0.5000 0.4727 0.2500; C 0.6526 0.0065 0.4641; C 0.5601 0.7478 0.5366; C 0.5939 0.2263 0.3238; C 0.3354 0.8329 0.3541; C 0.3901 0.9451 0.2632; C 0.2389 0.1821 0.3378; C 0.1538 0.0297 0.3759; C 0.9406 0.0563 0.4136; C 0.8216 0.0014 0.3273; C 0.6513 0.8872 0.4369; C 0.5238 0.8323 0.4814; C 0.5756 0.2934 0.2554; C 0.4138 0.8780 0.3312; C 0.1626 0.1560 0.3709; C 0.9145 0.9936 0.3443; H 0.7144 0.0407 0.4674; H 0.6351 0.0118 0.5172; H 0.6111 0.0592 0.4282; H 0.5225 0.7425 0.5792; H 0.6220 0.7706 0.5608; H 0.5624 0.6649 0.5130; H 0.6520 0.1821 0.3249; H 0.5470 0.1634 0.3282; H 0.5988 0.2813 0.3702; H 0.3463 0.7870 0.4043; H 0.3058 0.7758 0.3132; H 0.2928 0.9008 0.3599; H 0.4432 0.9799 0.2430; H 0.3496 0.0140 0.2727; H 0.3579 0.8911 0.2220; H 0.2294 0.1558 0.2822; H 0.2920 0.1366 0.3651; H 0.7535 0.7712 0.3395; H 0.0977 0.0061 0.3957; H 0.2055 0.9953 0.4120; H 0.1527 0.9917 0.3236; H 0.9040 0.0294 0.4541; H 0.5047 0.5420 0.4345; H 0.4315 0.6457 0.4046; H 0.7969 0.9604 0.2774; H 0.8029 0.0891 0.3233; H 0.7934 0.9632 0.3700; H 0.6769 0.8847 0.3873; H 0.6917 0.8360 0.4756; H 0.4613 0.8083 0.4606; H 0.5202 0.9143 0.5065; H 0.6253 0.3520 0.2532; H 0.5749 0.2370 0.2096; H 0.4434 0.9356 0.3723; H 0.6712 0.6877 0.4257; H 0.4313 0.4057 0.3535"}, "gas": {"Al(C11H24N3)3": {"search": "The learned potential OrbMol-v2 relaxed 40 shaken starts, with any groups turned, and no other isomer tried. DFT relaxed the shape that it has in the crystal's start, and the potential's lowest. They ended within 0.3 kJ/mol.", "ligand_atoms_at_bonding_distance": "Al has 6 N", "dipole_D": 0.03, "structure_Å": "Al 0.000 0.000 0.000; N -2.105 -0.548 3.197; N -0.519 3.182 -2.134; N 2.624 -2.634 -1.062; N -1.858 -0.252 0.803; N -0.006 -0.233 2.027; N 0.080 2.037 -0.084; N -0.540 0.780 -1.806; N 0.357 -1.923 -0.580; N 1.966 -0.409 -0.360; C -1.343 -0.350 2.039; C -0.331 2.029 -1.361; C 1.673 -1.680 -0.677; C -3.130 1.283 4.541; C -2.616 -2.779 4.183; C -2.632 4.501 -2.209; C 1.217 4.184 -3.617; C 3.755 -4.209 0.504; C 3.407 -2.980 -3.403; C -3.934 -1.141 -0.220; C -3.509 1.316 -0.183; C 1.624 0.540 3.728; C 1.797 -1.762 2.784; C 1.448 3.636 1.227; C -0.871 3.081 1.956; C -2.017 -0.145 -3.568; C 0.449 -0.493 -3.693; C -0.931 -3.550 0.780; C -1.132 -3.554 -1.706; C 3.065 1.408 -1.644; C 4.011 0.664 0.540; C -1.953 0.320 4.358; C -3.079 -1.630 3.282; C -1.766 3.413 -2.852; C 0.527 4.192 -2.249; C 3.814 -2.880 -0.256; C 2.457 -3.415 -2.282; C -3.279 0.001 0.571; C 0.821 -0.641 3.161; C 0.045 3.245 0.738; C -0.651 0.470 -3.230; C -0.182 -3.280 -0.530; C 3.245 0.206 -0.709; H -2.963 1.924 5.421; H -4.079 0.747 4.696; H -3.240 1.930 3.657; H -3.377 -3.575 4.206; H -2.451 -2.447 5.220; H -1.675 -3.209 3.806; H -3.566 4.630 -2.778; H -2.119 5.475 -2.187; H -2.891 4.225 -1.175; H 2.004 4.953 -3.650; H 0.510 4.396 -4.434; H 1.681 3.204 -3.808; H 4.668 -4.343 1.106; H 3.676 -5.069 -0.178; H 2.887 -4.226 1.181; H 3.235 -3.590 -4.304; H 4.462 -3.101 -3.116; H 3.239 -1.923 -3.661; H -3.807 -2.117 0.272; H -3.482 -1.209 -1.222; H -5.013 -0.958 -0.344; H -3.143 2.180 0.387; H -4.584 1.463 -0.379; H -2.975 1.289 -1.143; H 2.331 0.909 2.970; H 2.203 0.226 4.611; H 0.978 1.380 4.024; H 1.267 -2.668 2.461; H 2.433 -2.023 3.645; H 2.439 -1.429 1.957; H 2.157 3.774 0.396; H 1.848 2.849 1.883; H 1.410 4.575 1.803; H -1.911 2.894 1.659; H -0.849 3.991 2.578; H -0.531 2.230 2.562; H -2.132 -1.109 -3.050; H -2.102 -0.327 -4.652; H -2.854 0.502 -3.264; H 1.449 -0.059 -3.560; H 0.319 -0.740 -4.759; H 0.399 -1.420 -3.106; H -1.359 -4.566 0.775; H -0.268 -3.462 1.651; H -1.746 -2.823 0.895; H -0.652 -3.382 -2.681; H -2.008 -2.890 -1.641; H -1.491 -4.596 -1.680; H 4.040 1.875 -1.860; H 2.606 1.115 -2.597; H 2.414 2.152 -1.166; H 4.178 -0.157 1.254; H 3.443 1.450 1.060; H 4.993 1.080 0.262; H -1.032 0.902 4.230; H -1.818 -0.285 5.275; H -3.249 -2.016 2.270; H -4.053 -1.244 3.639; H -2.329 2.472 -2.869; H -1.560 3.675 -3.908; H 1.275 3.998 -1.470; H 0.114 5.198 -2.044; H 3.913 -2.060 0.464; H 4.720 -2.852 -0.891; H 1.422 -3.296 -2.624; H 2.596 -4.492 -2.071; H -3.787 0.087 1.550; H 0.160 -1.032 3.957; H -0.359 4.075 0.128; H -0.534 1.407 -3.806; H 0.660 -3.997 -0.584; H 3.861 -0.541 -1.245"}}}, "run_times": ["r²SCAN single point on a molecule, to choose its spin, in VASP (115 atoms): 106 s on 32 vCPUs (Intel Xeon).", "rev-vdW-DF2 relaxation of a crystal and its cell in VASP (230 atoms): 2,828 s on 32 vCPUs (Intel Xeon).", "single points on a crystal, up to r²SCAN+rVV10, in VASP (230 atoms): 1,060 s on 32 vCPUs (AMD EPYC).", "single points on a crystal, up to PBE0, in VASP (230 atoms): 6,204 s on 32 vCPUs (AMD EPYC).", "rev-vdW-DF2 single point on a molecule in its crystal's shape, in VASP (115 atoms): 205 s on 32 vCPUs (AMD EPYC).", "a search of a molecule's shapes, with the learned potential OrbMol-v2 (115 atoms): 1,442 s on 8 vCPUs (AMD EPYC).", "rev-vdW-DF2 relaxation of a molecule in VASP, 2 runs (115 atoms): 727 to 1,445 s each on 32 vCPUs (AMD EPYC, Intel Xeon).", "single points on a molecule, up to r²SCAN+rVV10, in VASP (115 atoms): 579 s on 32 vCPUs (AMD EPYC).", "single points on a molecule, up to PBE0, in VASP (115 atoms): 1,213 s on 32 vCPUs (Intel Xeon)."]}